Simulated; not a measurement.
{"formula": "Ti0.5V1.5AlC", "space_group": "P6_3/mmc", "property": "random alloy", "of": {"alloy": "(Ti1-xVx)2AlC", "x": 0.75}, "method": {"name": "r²SCAN on a special quasirandom cell of 64 atoms, at 0 K and without the entropy of mixing", "program": "The DFT code, and icet 4.0 for the arrangement", "known_error": "We have no test on such alloys, and in our tests on eight alloys of two metals, the mixing energy missed the measured or fitted one by 17 meV per atom on average, and by 48 in Cu–Au."}, "notes": ["Neither end member was found to have moments, and the cell was calculated without spin.", "The distances are means over each shared site's 3 nearest atoms.", "The formation energy is relative to ω-Ti (lower in r²SCAN than its usual form), bcc V, fcc Al and graphite."], "values": {"mixing_energy_meV_per_atom": 1.6, "interaction_parameter_eV_per_shared_site": 0.017, "formation_energy_eV_per_atom": -0.639, "density_g_per_cm3": 4.72, "volume_Å3_per_atom": 12.25, "volume_above_vegards_law_percent": -0.5, "mean_nearest_neighbour_distances_Å": {"Ti–C": 2.08, "V–C": 2.02}}, "structure": {"cell": {"a": 2.917, "c": 13.295}, "sites": [[{"Ti": 0.25, "V": 0.75}, "4f", "1/3", "2/3", 0.5856], ["Al", "2c", "1/3", "2/3", 0.25], ["C", "2a", 0, 0, 0]], "relaxed_in": "r²SCAN", "starting_structure": "one between the relaxed Ti2AlC and V2AlC, both begun in the structure of Ti2AlC, which is a calculated one from the Materials Project"}, "ground_state": {"method": "r²SCAN", "program": "dft", "energy_above_hull_meV_per_atom": 2}, "notes_on_the_results": {"notes": ["The mixing energy takes the end members on the cell's own k-points, and would be 1.9 meV per atom with them on their usual meshes. In our tests on small cells of metals, the k-points left errors of up to 4 meV per atom in the mixing energy.", "The structure is the supercell's average, in Ti2AlC's symmetry, and the atoms lie up to 0.11 Å from its sites. A learned potential took the relaxation's first steps, and DFT finished it."]}, "run_times": {"this_property": ["r²SCAN single point, 5 runs (8 atoms): from 3 s (432 k-points, light settings) to 11 s (128 k-points, spin-polarised) on 4 vCPUs, summing to 36 s.", "r²SCAN relaxation (8 atoms, 432 k-points, 6 steps): 10 s on 4 vCPUs (Intel Xeon 6975P-C).", "r²SCAN single point with band energies (8 atoms, 507 k-points, bands at 164 k-points): 7 s on 4 vCPUs (AMD EPYC 9R45).", "The learned potential PET-OMat, first guess at the structure, which DFT may not use (8 atoms): 10 s on 4 vCPUs (AMD EPYC).", "r²SCAN single point, 9 runs (8 atoms): from 8 s (432 k-points, light settings) to 17 s (432 k-points, spin-polarised, light settings) on 4 vCPUs (Intel Xeon), summing to 1.9 min.", "r²SCAN single point, 5 runs: from 11 s (16 atoms, 216 k-points, spin-polarised, light settings) to 5.4 min (64 atoms, 140 k-points) on 16 vCPUs (Intel Xeon), summing to 6.6 min.", "r²SCAN relaxation (8 atoms, 507 k-points, 6 steps): 16 s on 4 vCPUs (Intel Xeon).", "r²SCAN relaxation, 2 runs: 12 s (8 atoms, 1,156 k-points, 5 steps) and 3.2 min (64 atoms, 60 k-points, 4 steps) on 16 vCPUs (Intel Xeon).", "r²SCAN single point with band energies (8 atoms, 588 k-points, bands at 192 k-points): 14 s on 4 vCPUs (Intel Xeon).", "The learned potential PET-MAD, relaxations of the shaken end members, with the choice of their supercell (64 atoms): 33 s on 4 vCPUs (AMD EPYC).", "icet and the learned potential PET-MAD, search for a special quasirandom structure, and its relaxation to start DFT from (64 atoms): 27 s on 4 vCPUs (AMD EPYC).", "Together these used 3.0 vCPU-hours.", "Its runs, timed or not, include those on its pure end members."]}}